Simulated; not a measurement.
{"title": "BH₃(g) → BH₂* + H*, at the two atoms of one dimer (bare Si and bare Si) on Si(001)-2×1, with one Sb atom in the nearest like top site that isn't bonded to the site", "sort": "dissociative adsorption", "process": "epitaxy on Si from the vapour, or its doping, pretreatment or contamination", "equation": "BH₃(g) → BH₂* + H*", "surface": "Si(001)-2×1, with one Sb atom in the nearest like top site that isn't bonded to the site: rows of dimers, eight to a cell. It is clean. The site is the two atoms of one dimer (Si and Si), which are bare. In the equation, * marks a group on the surface.", "molecules": ["borane"], "series": [{"series": "dissociative adsorption, as a guest atom changes (reaction: BH₃(g) → BH₂* + H*; crystal: Si; face: (001)-2×1; cover of the other sites: none; at the two atoms of one dimer (bare Si and bare Si))", "what_changes": "a guest atom", "here": "with one Sb atom in the nearest like top site that isn't bonded to the site"}, {"series": "dissociative adsorption, as the reaction changes (crystal: Si; face: (001)-2×1; cover of the other sites: none; a guest atom: with one Sb atom in the nearest like top site that isn't bonded to the site; at the two atoms of one dimer (bare Si and bare Si))", "what_changes": "the reaction", "here": "BH₃(g) → BH₂* + H*"}], "method": {"slab": "The slab has 7 atomic layers, and was built at the bulk's r²SCAN+rVV10 lattice constants. Its lowest two layers are held, as is the underside's ending of H. The top's reconstruction and cover were chosen, and weren't tested against others. For this record DFT relaxed all but the 64 held atoms of the slab's 144 (Si₁₁₁SbH₃₂), in a periodic cell of 15.37 by 15.37 Å at 90° (2.36 nm²) that is 25 Å high.", "dft": "Plane-wave PAW DFT in our DFT code, with a cutoff of 510 eV (around which the plane waves fade out), the single k-point (0.25, 0.25), Gaussian smearing of 0.02 eV and a dipole correction. Each gas is one molecule in a box, at the same cutoff. Structures were converged on r²SCAN+rVV10's own forces, to 0.03 eV/Å unless a doubt says otherwise, by our optimiser, in which a learned potential only chooses the next point. Each energy is then a single point with a search for lower electronic states, magnetic ones included. The values in HSE06-D3(BJ), rev-vdW-DF2 and RPBE are such single points on r²SCAN+rVV10's structures, and not those methods' own minima or saddles. RPBE has no dispersion term, so can put a state that dispersion binds, as it does a large adsorbed molecule, far too high.", "search": "Paths were searched with the potential PET-MAD (PET-MAD-S 1.6, learned from r²SCAN without spin), with D3(BJ) added. From 2 choices of reacting atoms it relaxed 219 poses with the bonds half made, tried to climb from 30 of them to saddles, and drove the bonds from 20 other starts, and found 19 paths, repeats included. Some of those tries were on this slab with its other bare atoms of group IV capped by H, since the potential can let them catch the fragments. A saddle from there was only a first guess on the bare slab. 3 of the lowest paths were then tried in DFT. The record gives one that runs downhill from the gas if there is one, and otherwise the lowest, preferring those without side reactions. Each saddle has a negative curvature in DFT, and was followed down on both sides. A lower path, or another reaction altogether, may exist. Any barrier between the gas and the path's start wasn't searched for in DFT. For the product, DFT also began from a like step's form, with this step's elements put in and relaxed on a learned potential.", "zero_point_terms": "They are harmonic, from the vibrations of 10 atoms at and around the reacting bonds, with all the others held. Each is for r²SCAN+rVV10's own states, and needn't suit a method whose value is between others.", "warnings": "The optimiser's points go through the program's interface for dynamics, which can warn of a trajectory's energy whenever the search jumps to an unrelated structure. A real change of electronic state at a given structure shows against its single point, and is then listed as a doubt."}, "known_errors": ["This sort of step missed our check against measurements. Against 3 measured activation energies of hydrides' and HCl's sticking on Si(001) and Ge(001), with zero-point terms added and the lowest of our mechanisms for each, r²SCAN+rVV10 was off by 0.33 eV on average (98% of their mean size), and too low in each. On the same structures the error was 0.26 eV (77%) in HSE06-D3(BJ), 0.21 eV (62%) in rev-vdW-DF2, 0.19 eV (57%) in RPBE. An apparent activation energy of sticking is only a rough measure of the saddle's energy from the gas.", "In 94 random steps of this kind, a second search with two to four times the tries found a path more than 0.1 eV lower, or one with no barrier, in 6, where barriers averaged 1.0 eV. Six slower ones hadn't ended, and neither search can find a mechanism that wasn't among its routes.", "On our structures, mostly of non-metals, VASP's single points repeated 133 of r²SCAN+rVV10's barriers to 0.008 eV on average (1% of their mean size), and 159 reaction energies to 0.012 eV (1%). A finer k-mesh moved such values by under 0.01 eV on average (under 1%), and by 0.17 eV at most.", "Energies are electronic ones, extrapolated to no smearing, with no zero-point, thermal or entropy terms and no spin–orbit coupling. They hold for this slab and coverage, and the slab's size wasn't varied for this case."], "doubts": ["Some of these results are doubtful; see the notes after them."], "reacting_bonds": {"site_and_mechanism": "BH₂ goes to a surface Si atom and H to the other", "bonds_to_form": ["B145–Si12", "H146–Si11"], "bonds_to_break": ["B145–H146"]}, "outcome": "One saddle was found on the path.", "values": [{"quantity": "barrier", "definition": "The energy of the saddle less that of the path's start.", "eV": {"r²SCAN+rVV10": 0.07, "HSE06-D3(BJ)": 0.07, "rev-vdW-DF2": 0.06, "RPBE": 0.07}, "agreement": "The slab's 3 methods with dispersion span 0.01 eV.", "zero_point_term_to_add_eV": {"r²SCAN+rVV10": -0.05}}, {"quantity": "saddle's energy from the gas", "definition": "The energy of the saddle less that of the reactants apart. It's negative where the saddle lies below the gas's level.", "eV": {"r²SCAN+rVV10": -2.16, "HSE06-D3(BJ)": -2.13, "rev-vdW-DF2": -1.92, "RPBE": -1.6}, "agreement": "The slab's 3 methods with dispersion agree on the sign, and span 0.24 eV, or 11% of r²SCAN+rVV10's value. RPBE, without dispersion, has the same sign as r²SCAN+rVV10.", "zero_point_term_to_add_eV": {"r²SCAN+rVV10": 0.06}}, {"quantity": "reverse barrier", "definition": "The energy of the saddle less that of the path's end.", "eV": {"r²SCAN+rVV10": 0.04, "HSE06-D3(BJ)": 0.02, "rev-vdW-DF2": 0.05, "RPBE": 0.06}, "agreement": "The slab's 3 methods with dispersion span 0.03 eV.", "zero_point_term_to_add_eV": {"r²SCAN+rVV10": -0.01}}, {"quantity": "adsorption energy", "definition": "The energy of the path's start less that of the reactants apart. It's negative where the gas binds. In that state Si12–B145 formed already, though none of the step's bonds has parted. Only places near the reacting sites were searched.", "eV": {"r²SCAN+rVV10": -2.23, "HSE06-D3(BJ)": -2.2, "rev-vdW-DF2": -1.99, "RPBE": -1.68}, "agreement": "The slab's 3 methods with dispersion agree on the sign, and span 0.24 eV, or 11% of r²SCAN+rVV10's value. RPBE, without dispersion, has the same sign as r²SCAN+rVV10.", "zero_point_term_to_add_eV": {"r²SCAN+rVV10": 0.1}}, {"quantity": "reaction energy", "definition": "The energy of the path's end less that of the reactants apart. It's negative where the step releases energy. The product is the minimum in which this path ends, and may not be the lowest.", "eV": {"r²SCAN+rVV10": -2.2, "HSE06-D3(BJ)": -2.15, "rev-vdW-DF2": -1.97, "RPBE": -1.66}, "agreement": "The slab's 3 methods with dispersion agree on the sign, and span 0.23 eV, or 10% of r²SCAN+rVV10's value. RPBE, without dispersion, has the same sign as r²SCAN+rVV10.", "zero_point_term_to_add_eV": {"r²SCAN+rVV10": 0.07}}, {"quantity": "reaction energy to the lowest product found", "definition": "The same equation's energy, to the lowest product found, which DFT relaxed from a form that this or a like step had reached. This case's series take this value. In it Si11 is bonded to B145, Si23, Si12 and Si27; Si12 is bonded to H146, Si28, Si24 and Si11; B145 is bonded to H148, H147, Si11, Si27 and Si15; H146 is bonded to Si12.", "eV": {"r²SCAN+rVV10": -2.56, "HSE06-D3(BJ)": -2.47, "rev-vdW-DF2": -2.31, "RPBE": -1.93}, "agreement": "The slab's 3 methods with dispersion agree on the sign, and span 0.25 eV, or 10% of r²SCAN+rVV10's value. RPBE, without dispersion, has the same sign as r²SCAN+rVV10."}], "rate_constants": {"about": "log₁₀ of rates in s⁻¹ over one saddle at one site, by harmonic transition-state theory. Each takes its method's energies, and r²SCAN+rVV10's quantum vibrations of the atoms that the zero-point terms cover, with those under 50 cm⁻¹ raised to that. The spread is that of the methods with dispersion. It isn't the whole error, since tunnelling, other paths, anharmonic motion and the other atoms' entropy are left out. None is given where a barrier is too low for the theory, or from a molecule that the method binds by under 3kT. They haven't been checked against measurements, and aren't rates of growth or etching.", "tables": [{"of": "Backwards from the path's end over the saddle.", "rates": [{"celsius": 400, "log10_per_second": {"r²SCAN+rVV10": null, "HSE06-D3(BJ)": null, "rev-vdW-DF2": 12.2, "RPBE": 12.1}}, {"celsius": 600, "log10_per_second": {"r²SCAN+rVV10": null, "HSE06-D3(BJ)": null, "rev-vdW-DF2": 12.2, "RPBE": 12.2}}, {"celsius": 800, "log10_per_second": {"r²SCAN+rVV10": null, "HSE06-D3(BJ)": null, "rev-vdW-DF2": 12.3, "RPBE": 12.3}}, {"celsius": 1000, "log10_per_second": {"r²SCAN+rVV10": null, "HSE06-D3(BJ)": null, "rev-vdW-DF2": 12.3, "RPBE": 12.3}}]}]}, "notes": ["HSE06-D3(BJ)'s values are less sure, since the program warned of the surface before the step, the path's start, the saddle and the path's end (dispersion reference change)."], "states": {"about": "All of these are r²SCAN+rVV10's, unless a key names another method. An atom's number is its place in the cell, and a bonded neighbour is any atom within about 1.3 times the sum of the covalent radii, which at a saddle can be a mere contact. Energies count from the surface before the step, with any arriving gas far away. An imaginary wavenumber is from DFT's curvature along a direction that the optimiser's model gave, so its size is a lower limit. Stiff vibrations are the harmonic ones above 1300 cm⁻¹, of the atoms around the reacting bonds alone. Bader's charges are left out where their basins were doubtful, and on a slab with covalent bonds between like atoms, where their signs can mislead. Löwdin's are on another scale, and are too positive by the electrons that their orbitals miss, as their mean shows. Atoms' moments are Hirshfeld's. A slab's gap and edges are those of the whole thin slab at its k-points, surface states and underside included, so they aren't the material's own. Those points omit Γ, so they can overstate even the slab's gap, and serve only to compare states. Where a molecule has no bound empty level, its LUMO is a state of its box. The dipole is the whole cell's, and is positive where its positive end is on top.", "in_order": [{"state": "the surface before the step", "is": "a minimum", "bonded_neighbours_Å": {"Si11": "Si27 2.31, Si12 2.32, Si23 2.33", "Si12": "Si11 2.32, Si28 2.37, Si24 2.39"}, "loewdin_charges_e": {"Si11": 0.23, "Si12": -0.13, "mean of all atoms": 0.04}, "moments_muB": {"cell": 1.0, "Si8": 0.58}, "gap_eV": {"r²SCAN+rVV10": 0.5, "HSE06-D3(BJ)": 0.83}, "band_edges_from_the_vacuum_eV": {"r²SCAN+rVV10": {"highest_filled": -5.19, "lowest_empty": -4.69}, "HSE06-D3(BJ)": {"highest_filled": -5.32, "lowest_empty": -4.49}}, "dipole_e_Å": -0.27}, {"state": "the arriving gas", "is": "a molecule of BH₃", "lengths_Å": {"B145–H146": 1.19}, "stiff_vibrations_per_cm": [2560, 2691, 2692], "bonded_neighbours_Å": {"B145": "H147 1.19, H148 1.19, H146 1.19", "H146": "B145 1.19"}, "loewdin_charges_e": {"B145": 0.02, "H146": 0.06, "mean of all atoms": 0.05}, "homo_lumo_gap_eV": {"r²SCAN+rVV10": 6.27, "HSE06-D3(BJ)": 7.17}}, {"state": "the path's start", "is": "a minimum", "energy_eV": -2.23, "lengths_Å": {"B145–Si12": 2.03, "H146–Si11": 1.61, "B145–H146": 1.42}, "stiff_vibrations_per_cm": [1311, 1711, 2526, 2620], "bonded_neighbours_Å": {"Si11": "H146 1.61, B145 2.27, Si23 2.33, Si27 2.34, Si12 2.36", "Si12": "B145 2.03, Si28 2.34, Si24 2.35, Si11 2.36", "B145": "H147 1.20, H148 1.20, H146 1.42, Si12 2.03, Si11 2.27", "H146": "B145 1.42, Si11 1.61"}, "loewdin_charges_e": {"Si11": 0.3, "Si12": 0.15, "B145": -0.48, "H146": 0.09, "mean of all atoms": 0.04}, "moments_muB": {"cell": 1.0, "Si8": 0.59}, "gap_eV": {"r²SCAN+rVV10": 0.57, "HSE06-D3(BJ)": 0.93}, "dipole_e_Å": -0.32, "other_bonds_since_the_reactants": "Si11–B145 formed"}, {"state": "the saddle", "is": "a saddle", "energy_eV": -2.16, "lengths_Å": {"B145–Si12": 1.97, "H146–Si11": 1.53, "B145–H146": 1.9}, "angles_deg": {"H146–B145–Si12": 104, "B145–H146–Si11": 91}, "imaginary_wavenumber_per_cm": 297, "stiff_vibrations_per_cm": [2012, 2554, 2652], "bonded_neighbours_Å": {"Si11": "H146 1.53, Si23 2.34, Si27 2.34, Si12 2.42, B145 2.45", "Si12": "B145 1.97, Si28 2.34, Si24 2.35, Si11 2.42", "B145": "H147 1.19, H148 1.20, Si12 1.97, Si11 2.45", "H146": "Si11 1.53"}, "loewdin_charges_e": {"Si11": 0.22, "Si12": 0.18, "B145": -0.35, "H146": 0.03, "mean of all atoms": 0.04}, "moments_muB": {"cell": 1.0, "Si8": 0.59}, "gap_eV": {"r²SCAN+rVV10": 0.57, "HSE06-D3(BJ)": 0.93}, "dipole_e_Å": -0.3}, {"state": "the path's end", "is": "a minimum", "energy_eV": -2.2, "lengths_Å": {"B145–Si12": 1.94, "H146–Si11": 1.5, "B145–H146": 2.52}, "stiff_vibrations_per_cm": [2133, 2562, 2656], "bonded_neighbours_Å": {"Si11": "H146 1.50, Si23 2.35, Si27 2.35, Si12 2.48", "Si12": "B145 1.94, Si28 2.35, Si24 2.35, Si11 2.48", "B145": "H147 1.19, H148 1.19, Si12 1.94", "H146": "Si11 1.50"}, "loewdin_charges_e": {"Si11": 0.19, "Si12": 0.21, "B145": -0.29, "H146": -0.02, "mean of all atoms": 0.04}, "moments_muB": {"cell": 1.0, "Si8": 0.59}, "gap_eV": {"r²SCAN+rVV10": 0.58, "HSE06-D3(BJ)": 0.94}, "dipole_e_Å": -0.29}]}, "structures": {"about": "Positions in Å of the reacting groups and the atoms that hold them, with the vacuum along +z. The slab is periodic in its plane, so two bonded atoms may be printed a cell apart. The minima and saddles are r²SCAN+rVV10's.", "the path's start": "Si11 8.51 7.72 14.73; Si12 10.85 7.69 14.99; Si23 7.81 5.72 13.75; Si24 11.42 5.76 13.77; Si27 7.82 9.74 13.79; Si28 11.42 9.60 13.77; B145 9.70 7.67 16.67; H146 8.32 7.69 16.33; H147 9.70 8.69 17.29; H148 9.70 6.61 17.23", "the saddle": "Si11 8.42 7.72 14.85; Si12 10.84 7.69 14.98; Si23 7.81 5.74 13.76; Si24 11.42 5.76 13.77; Si27 7.82 9.72 13.80; Si28 11.42 9.60 13.76; B145 9.97 7.68 16.75; H146 8.12 7.69 16.35; H147 9.81 8.71 17.33; H148 9.82 6.63 17.30", "the path's end": "Si11 8.36 7.72 14.95; Si12 10.85 7.69 14.99; Si23 7.81 5.77 13.76; Si24 11.42 5.76 13.76; Si27 7.82 9.69 13.79; Si28 11.42 9.60 13.75; B145 10.27 7.71 16.84; H146 7.81 7.69 16.34; H147 10.05 8.75 17.39; H148 10.05 6.68 17.40"}, "notes_on_the_results": {"doubts": ["The program warned of the lowest product in HSE06-D3(BJ) (dispersion reference change)."]}, "run_times": ["relaxations with the learned potential PET-MAD and D3(BJ) (144 atoms): 40 s on 8 vCPUs (AMD EPYC).", "r²SCAN+rVV10 relaxation in our DFT code, with the learned potential PET-MAD choosing the steps, 9 runs (144 to 148 atoms): 226 to 930 s each on 16 vCPUs (AMD EPYC, AMD EPYC 9755).", "r²SCAN+rVV10 single point in our DFT code, with a search for lower electronic states, 12 runs (144 to 148 atoms): 111 to 429 s each on 16 vCPUs (AMD EPYC, AMD EPYC 9755, Intel Xeon, Intel Xeon 6975P-C).", "search for the step's paths with the learned potential PET-MAD and D3(BJ), 2 runs (148 to 161 atoms): 3,131 to 6,154 s each on 16 vCPUs (AMD EPYC).", "r²SCAN+rVV10 relaxation of a molecule in our DFT code, with the learned potential PET-MAD choosing the steps (4 atoms): 18 s on 8 vCPUs (AMD EPYC).", "r²SCAN+rVV10 single point of a molecule in our DFT code, with a search for lower electronic states (4 atoms): 20 s on 8 vCPUs (AMD EPYC).", "r²SCAN+rVV10 search for saddles and their ends in our DFT code, with the learned potential PET-MAD choosing the steps (148 atoms): 2,070 s on 16 vCPUs (AMD EPYC).", "rev-vdW-DF2 single point in our DFT code, with a search for lower electronic states, 2 runs (144 to 148 atoms): 128 to 133 s each on 16 vCPUs (AMD EPYC, Intel Xeon 6975P-C).", "RPBE single point in our DFT code, with a search for lower electronic states, 2 runs (144 to 148 atoms): 79 to 178 s each on 16 vCPUs (AMD EPYC, AMD EPYC 9755).", "HSE06-D3(BJ) single point in our DFT code, with a search for lower electronic states (148 atoms): 21 s on one H100.", "rev-vdW-DF2 single point of a molecule in our DFT code, with a search for lower electronic states (4 atoms): 9 s on 8 vCPUs (AMD EPYC).", "RPBE single point of a molecule in our DFT code, with a search for lower electronic states (4 atoms): 6 s on 8 vCPUs (AMD EPYC).", "HSE06-D3(BJ) single point of a molecule in our DFT code, with a search for lower electronic states (4 atoms): 12 s on 8 vCPUs (AMD EPYC).", "HSE06-D3(BJ) single point in our DFT code, with a search for lower electronic states (144 atoms): 24 s on one H200.", "rev-vdW-DF2 single points on 3 structures in our DFT code, with a search for lower electronic states (148 atoms): 519 s on 16 vCPUs (Intel Xeon).", "RPBE single points on 3 structures in our DFT code, with a search for lower electronic states (148 atoms): 443 s on 16 vCPUs (AMD EPYC).", "HSE06-D3(BJ) single points on 3 structures in our DFT code, with a search for lower electronic states (148 atoms): 80 s on one H200.", "r²SCAN+rVV10 force constants by finite differences in our DFT code, 4 runs (144 to 148 atoms): 926 to 2,299 s each on 16 vCPUs (AMD EPYC).", "r²SCAN+rVV10 force constants by finite differences in our DFT code (4 atoms): 39 s on 8 vCPUs (AMD EPYC)."]}